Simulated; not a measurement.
{"formula": "ZrSn3F10", "space_group": "Cmcm", "property": "spin–orbit splittings at the band edges", "method": {"name": "r²SCAN with spin–orbit coupling", "program": "dft", "known_error": "In our tests on 11 semiconductors with no atom heavier than tellurium, r²SCAN's split-off energies were typically 5% under the measured ones (in Carrier and Wei, arXiv:cond-mat/0403409), while its gaps are usually too narrow, and its spin splittings have had only one test against measurement (Sakano et al., arXiv:1205.3005)."}, "notes": ["The bands, and so the gap, were made self-consistent with spin–orbit coupling, with no atom moved.", "The crystal has an inversion, which with time reversal keeps every level twofold, so no band's spins are split.", "Coordinates of k are in the reciprocal axes of the conventional cell.", "The remaining notes are on the crystal's structure and ground state.", "The gap of a halide in r²SCAN is typically 25 to 35% too narrow, by our tests."], "values": {"r²SCAN_gap_without_the_coupling_eV": 4.32, "r²SCAN_gap_with_the_coupling_eV": 4.29, "valence_top_at": "zone-boundary point k = (0, 1, 0)", "conduction_bottom_at": "near k = (0, 0.33, 0)", "valence_spin_splitting_meV": 0, "valence_spin_splitting_coefficient_α_eV_Å": 0, "conduction_spin_splitting_meV": 0, "conduction_spin_splitting_coefficient_α_eV_Å": 0}, "structure": {"cell": {"a": 11.414, "b": 12.506, "c": 5.846}, "sites": [["Zr", "4c", 0, 0.1822, 0.25], ["Sn", "4c", 0, 0.6359, 0.25], ["Sn", "8g", 0.2173, 0.9127, 0.25], ["F", "8e", 0.3292, 0, 0], ["F", "8f", 0, 0.1008, 0.5426], ["F", "8g", 0.1582, 0.0861, 0.25], ["F", "16h", 0.109, 0.2804, 0.0284]], "relaxed_in": "r²SCAN", "starting_structure": "a guess, made by putting other elements into another crystal's structure, and relaxing or resizing it with learned potentials"}, "ground_state": {"method": "r²SCAN", "program": "dft", "energy_above_hull_meV_per_atom": 68, "magnetic_order": "none"}, "notes_on_the_results": {"notes": ["Without the coupling, neither edge is a threefold level that lies clear of the other bands, so no split-off energy is given."]}, "run_times": {"this_property": ["r²SCAN+SOC single point with band energies (28 atoms, 24 k-points, with a search for the band edges over many further k-points): 26 s on 16 vCPUs (AMD EPYC)."]}}